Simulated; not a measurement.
{"formula": "Ba4Cr2US9", "space_group": "P321", "property": "surface energy and band edges", "of": {"face": "(1 0 -1 0)", "termination": "half a plane of S, with S at 0.25 Å beneath it as cut"}, "method": {"name": "r²SCAN+rVV10 on a slab", "program": "dft"}, "notes": ["The cut leaves half of one plane on each side, and a face that ends in a whole plane can have very different values.", "The cut breaks 19.2 Ba–S (3.09 to 3.48 Å) bonds per nm², besides 1.7 Ba–S (3.77 to 3.78 Å) contacts, for the two new faces together.", "The slab is bare and stoichiometric. A learned potential (PET-OMat) chose its cut and starting positions, from which r²SCAN+rVV10 relaxed it.", "The values leave out spin–orbit coupling.", "The remaining notes are on the crystal's structure and ground state.", "A partly filled 5f shell has several states in r²SCAN, and a calculation can end in one that is up to 0.1 eV per atom above the lowest, with another gap and another ranking of the magnetic orders.", "The ground state's moments on uranium are the spins alone, without the orbital moments that spin–orbit coupling brings. The real moments on uranium, and their order, may be quite different, or they may vanish.", "r²SCAN puts the filled 5f levels of uranium too high and the empty ones too low, so the real gap may be much wider than r²SCAN's.", "r²SCAN+rVV10 can choose the wrong magnetic order, or give one to a crystal that really has none."], "caution": "Some of these results are doubtful; see the notes after them.", "values": {"surface_energy_J_per_m2": null, "ionisation_energy_eV": null, "electron_affinity_eV": null}, "structure": {"cell": {"a": 11.933, "c": 9.596}, "sites": [["Ba", "3e", 0.3737, 0, 0], ["Ba", "3f", 0.3196, 0, 0.5], ["Ba", "6g", 0.0431, 0.7042, 0.2508], ["Cr", "2c", 0, 0, 0.3468], ["Cr", "2d", "1/3", "2/3", 0.1034], ["Cr", "2d", "1/3", "2/3", 0.4146], ["U", "1a", 0, 0, 0], ["U", "2d", "1/3", "2/3", 0.7542], ["S", "3f", 0.8441, 0, 0.5], ["S", "6g", 0.0166, 0.1738, 0.8062], ["S", "6g", 0.1638, 0.5177, 0.2599], ["S", "6g", 0.1773, 0.6804, 0.5637], ["S", "6g", 0.1791, 0.6877, 0.9514]], "relaxed_in": "r²SCAN+rVV10", "starting_structure": "a calculated one from the Materials Project", "slab": {"atoms": 96, "thickness_A": 10.3, "surface_cell": {"a": 15.31, "b": 15.31, "gamma": 77.6}}}, "ground_state": {"method": "r²SCAN+rVV10", "program": "dft", "energy_above_hull_meV_per_atom": 0, "magnetic_order": "antiferromagnetic"}, "notes_on_the_results": {"notes": ["The slab, or the cell that it's set against, may not have kept the crystal's state of spins and orbitals, since the slab has under a quarter of that cell's gap. So its figures are unreliable, and none is given as a value.", "The remaining notes are on the crystal's structure and ground state.", "In its magnetic order, a distortion shifts atoms by up to 0.03 Å, which is averaged out in the structure that is given.", "The ground state's band edges weren't searched for again with spin–orbit coupling, so its gap with that may be too wide."], "on_the_method": {"known_error": "None applies, since it gives no value."}}, "run_times": {"this_property": ["The learned potential PET-OMat, first guess at the structure, which DFT may not use (96 atoms): 11 s on 4 vCPUs (AMD EPYC).", "The learned potential PET-OMat, screening and relaxations of candidate slabs, 4 runs: from 98 s (at most 96 atoms, 1 face) to 4.3 min (at most 200 atoms, 3 faces) on 16 vCPUs (AMD EPYC), summing to 12 min.", "r²SCAN+rVV10 single point, 13 runs (spin-polarised): from 12 min (96 atoms, 16 k-points, cell with vacuum) to 1.7 h (192 atoms, 20 k-points, cell with vacuum) on 32 vCPUs, summing to 9.1 h.", "r²SCAN+rVV10 single point, 7 runs (96 atoms, spin-polarised): from 2.8 min (4 k-points, cell with vacuum) to 33 min (18 k-points) on 16 vCPUs, summing to 62 min.", "r²SCAN+rVV10 relaxation in a fixed cell, 5 runs (spin-polarised, cell with vacuum): from 5.5 min (96 atoms, 9 k-points, 2 steps) to 31 min (288 atoms, 4 k-points, 5 steps) on 32 vCPUs (Intel Xeon), summing to 88 min.", "r²SCAN+rVV10 relaxation in a fixed cell, 3 runs (96 atoms, 4 k-points, spin-polarised, cell with vacuum): from 4.3 min to 7.1 min (both of those: 6 steps) on 16 vCPUs, summing to 16 min.", "r²SCAN+rVV10 single point with band energies, 3 runs (spin-polarised, cell with vacuum): from 23 min (192 atoms, 4 k-points, bands at 14 k-points) to 43 min (288 atoms, 4 k-points, bands at 8 k-points) on 32 vCPUs (Intel Xeon), summing to 94 min.", "r²SCAN+rVV10 single point with band energies, 2 runs (96 atoms, bands at 1 k-point, spin-polarised): 45 s (3 k-points) and 2.0 min (12 k-points) on 16 vCPUs (AMD EPYC).", "r²SCAN+rVV10 single point, out of memory (288 atoms, 9 k-points, spin-polarised, cell with vacuum): 22 s on 16 vCPUs (Intel Xeon).", "HSE06 single point with band energies, 2 runs (96 atoms, 3 k-points, bands at 1 k-point, spin-polarised): 1.7 to 5.0 h each on 32 vCPUs (Intel Xeon).", "PBEsol+U single point, with its SCF unconverged, 2 runs (96 atoms, 3 k-points, spin-polarised): 23 to 30 min each on 16 vCPUs (AMD EPYC).", "PBEsol+U single point (96 atoms, 3 k-points, spin-polarised): 16 min on 32 vCPUs (Intel Xeon).", "PBEsol+U single point (96 atoms, 3 k-points, spin-polarised): 3.0 min on 16 vCPUs (AMD EPYC).", "PBEsol+U search for the lowest filling of the orbitals (96 atoms, 3 k-points, spin-polarised, light settings): 51 min on 16 vCPUs (AMD EPYC).", "HSE06 single point, out of memory (96 atoms, 4 k-points, spin-polarised, cell with vacuum): 42 s on 32 vCPUs (Intel Xeon).", "HSE06 single point, out of memory (96 atoms, 4 k-points, spin-polarised, cell with vacuum): 14 s on 16 vCPUs (AMD EPYC).", "HSE06 single point, with its SCF unconverged (96 atoms, 4 k-points, spin-polarised, cell with vacuum): 99 min on 32 vCPUs (Intel Xeon).", "Together these used 717 vCPU-hours.", "These runs were for 6 cuts of its faces together."]}}